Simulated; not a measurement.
{"formula": "DyOs2Si2", "space_group": "I4/mmm", "property": "pair of antisites", "of": {"defect": "Os and Si on each other's sites", "charge": 0}, "method": {"name": "r²SCAN supercell, relaxed in a fixed cell", "program": "our DFT code", "known_error": "It wasn't checked against measurement; in our tests larger cells changed it by up to 0.52 eV, and may change it by more where the two atoms aren't neighbours or leave their sites."}, "notes": ["Two nearby atoms of unlike elements, from among Dy, Os and Si, were exchanged in a supercell of 50 atoms that repeats every 9.3 Å, and all atoms were relaxed in the fixed cell.", "The values leave out spin–orbit coupling.", "The remaining notes are on the crystal's structure and ground state.", "Dy is calculated as trivalent, with its 4f electrons held in the core, so their moment and levels are left out. Its PAW file is pslibrary's, regenerated with an added f projector that was set by agreement with VASP.", "The ground state's values with spin–orbit coupling are our DFT code's without it, plus the changes that VASP finds in r²SCAN, since our DFT code can't add it with our PAW files that hold 4f electrons in the core."], "structure": {"cell": {"a": 4.157, "c": 9.605}, "sites": [["Dy", "2a", 0, 0, 0], ["Os", "4d", 0, 0.5, 0.25], ["Si", "4e", 0, 0, 0.3711]], "relaxed_in": "r²SCAN", "starting_structure": "a calculated one from the Materials Project"}, "values": {"energy_to_exchange_two_nearby_atoms_eV": 2.72}, "ground_state": {"method": "r²SCAN", "program": "our DFT code", "energy_above_hull_meV_per_atom": 0, "magnetic_order_without_4f_moments": "none"}, "notes_on_the_results": {"notes": ["The cheapest pair that stays exchanged is Os–Si (2.38 Å), whose exchange takes 2.72 eV.", "The mean distance to the atoms that were nearest to each site goes from 2.38 to 2.47 Å with Si on Os's site (3 Si and 1 Os, which end at 2.38 to 2.55 Å) and from 2.40 to 2.44 Å with Os on Si's site (2 Si and 3 Os).", "A learned potential (PET-OMat) gave DFT its first guesses, and found no other low minimum by pushing the atoms around this pair, leaving aside any in which it goes back. Also relaxed: Dy–Si (3.19 Å), 4.34 eV higher; Dy–Os (5.23 Å) from its first guess, 4.66 eV higher; Dy–Os (5.23 Å) from a pushed guess, 4.79 eV higher. Part of that comparison is only on the relaxation's coarser k-points. Dy–Os (3.18 Å) doesn't count, since on relaxing one of the two atoms goes back to its own site. A further pair was relaxed only with that potential, which puts Dy–Si (3.56 Å) higher, though it can misrank them."]}, "run_times": {"this_property": ["The learned potential PET-OMat, relaxations of a supercell with an antisite pair, 2 runs (50 atoms): 47 s (1 defect position) and 51 s (4 defect positions) on 16 vCPUs (AMD EPYC).", "Our DFT code, r²SCAN relaxation in a fixed cell, 7 runs (50 atoms, 3×3×3 k-mesh): from 63 s (4 steps) to 4.9 min (20 steps) on 16 vCPUs (Intel Xeon), summing to 14 min.", "Our DFT code, r²SCAN single point, 14 runs: from 34 s (5 atoms, 2,000 k-points) to 14 min (50 atoms, 200 k-points) on 16 vCPUs, summing to 53 min.", "Our DFT code, r²SCAN single point (5 atoms, 270 k-points): 14 s on 4 vCPUs (Intel Xeon).", "Together these used 18 vCPU-hours.", "Its runs, timed or not, include those on the perfect crystal."]}}